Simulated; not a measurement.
{"material": "amorphous SiO₂/largely crystalline HfO₂ with an oxide layer of 75% Th and 25% Sr", "family": "dipole layers between amorphous silica and largely crystalline hafnia", "design": {"dopant": "Sr", "codopant": "Th", "share": 75}, "added_cations_1e14_per_cm2": {"Sr": 1.81, "Th": 5.44}, "method": "Learned potentials made this structure. NEP89 quenched the two films, and PET-MAD relaxed them, and then, with every mass set to 25 u, melted the middle of the stack at 5000 K, held it at 3200 K for 4.5 ps, cooled it to 1400 K in 9 ps and then to 100 K, and relaxed it. r²SCAN at 500 eV (PAW, Γ point, dipole correction) then relaxed it for up to 12 steps, towards 0.12 eV/Å. Atoms tagged 0 stayed where the potentials put them, and those tagged 2 moved as one body. The undoped stacks' and crystalline oxides' values were calculated beforehand in the DFT code, with the same PAW files. A threshold shift is the vacuum step of a blank, which is the same stack with a layer of HfO₂, less this stack's.", "check_against_measurements": "This method missed its check: for six elements, differences between mean shifts were 0.32 V off, where 0.25 was allowed and predicting no change gives 0.44. That supports a large change's direction, and not its size. The other quantities are unchecked. Measured with Sr alone, in other stacks: the most negative of five caps of unknown dose (Kirsch et al., Applied Physics Letters, 2008), whose shifts were 0.25 to 0.6 V in size (Sivasubramani et al., VLSI Symposium 2007). No measured shift was compared for Th.", "limits": "There is no silicon channel, gate metal or fixed charge, and the layer was put at the interface by hand. The potentials have no explicit long-range electrostatics. PET-MAD's energies favour large dipoles more than r²SCAN's do, so it probably exaggerates differences between layers. The slab's free faces can set its gap. The melt's height is fixed by an assumed volume for each oxide, which the added thickness mostly repeats.", "note": "This is one small glass. Its step scatters from glass to glass by 0.6 to 1.2 V, depending on the layer, so only the mean of many is a prediction. A state's shares are as the DFT code divides it among the atoms, and another division would give other shares.", "zero_of_the_shifts": "The blank only adds HfO₂ to HfO₂, which should shift nothing, yet its vacuum step lies 0.26 ± 0.05 V from that of the stack with no layer, for an unknown cause. So the zero of these shifts is unsure by about that much, and those from the blank were mostly more negative than the measured ones.", "threshold_shift_of_all_cells_V": {"mean": -0.555, "standard_error": 0.072, "cells": 128, "mean_from_the_stack_with_no_layer": -0.291}, "r2SCAN": {"vacuum_step_hafnia_less_silica_eV": -0.301, "slab_gap_eV": 3.263, "highest_filled_state_shares": {"O": 0.91, "Si": 0.0, "Hf": 0.03, "Sr": 0.0, "Th": 0.05}, "lowest_empty_state_shares": {"O": 0.53, "Si": 0.47, "Hf": 0.0, "Sr": 0.0, "Th": 0.0}, "threshold_shift_V": -1.524, "largest_force_left_eV_per_angstrom": 0.092, "dopants": {"Sr": {"effective_coordination_number": 4.98, "oxygen_bond_angstrom": 2.56, "share_of_its_oxygens_on_Si": 0.36, "share_of_its_oxygens_on_Hf": 0.64}, "Th": {"effective_coordination_number": 5.44, "oxygen_bond_angstrom": 2.325, "share_of_its_oxygens_on_Si": 0.42, "share_of_its_oxygens_on_Hf": 0.46}}, "Si_O_Si_bridges": 41, "oxygens_on_one_Si": 13, "O_O_bonds": 0}, "structure_from_the_learned_potentials": {"cell_angstrom": [10.5, 10.5, 30.0], "elements": "O Si O O O O O O Si Si O O O Si O O O Si O O Si O O O Si Si O Si Si Si Si O O O O O O Si Si O Si O Si O O O O O Si Si O O O Si O O O Si O O Si O Si O O Si Si O O O O O Hf O O O Hf O O O O O O O O O Hf O Hf O O O O O O O Hf O O O O O Hf O Hf O O O Hf O Hf Hf Hf O O O Hf O Hf Hf O O O Hf Hf O Hf O Hf O O Hf O O O Hf O Hf Hf Hf O Hf O O Sr O Th Th Sr O O O O O O Th O O O O O O O Th Th Th", "tags": "1100001100011111010100011011000110001000100101011100010010010101011010002121112222112222121221221112211112122222121211112112212221221111121221111111111111111111111111", "positions_angstrom": [[9.922, 6.612, 12.026], [0.771, 1.141, 9.502], [7.84, 9.416, 5.91], [8.157, 5.403, 7.699], [1.144, 0.239, 6.157], [3.814, 4.537, 5.897], [7.491, 7.154, 11.288], [6.906, 0.822, 9.921], [5.002, 1.686, 6.432], [2.759, 5.348, 6.86], [5.724, 2.92, 5.686], [7.35, 3.779, 17.103], [5.802, 8.823, 10.55], [2.165, 0.568, 12.011], [8.149, 4.85, 12.865], [4.763, 4.033, 15.639], [7.448, 3.324, 9.208], [9.334, 5.075, 11.812], [1.737, 1.59, 8.279], [4.095, 4.155, 18.844], [8.158, 5.497, 6.072], [0.932, 2.723, 5.959], [3.029, 6.828, 6.278], [9.152, 4.905, 10.174], [8.917, 7.879, 11.679], [9.995, 9.21, 8.962], [9.636, 8.571, 10.375], [10.359, 2.403, 11.925], [6.322, 9.556, 6.476], [4.019, 7.942, 6.894], [8.679, 4.283, 8.75], [5.37, 6.005, 10.232], [3.474, 5.475, 14.158], [1.177, 5.092, 6.759], [6.14, 9.698, 8.094], [0.122, 8.522, 5.914], [1.067, 2.33, 20.415], [4.744, 5.787, 8.756], [5.435, 4.437, 6.141], [9.903, 0.354, 9.012], [3.868, 3.911, 14.236], [5.652, 0.36, 5.816], [0.051, 3.935, 6.536], [4.816, 3.404, 13.019], [9.838, 3.474, 7.931], [5.341, 2.681, 10.582], [8.956, 8.503, 7.95], [1.571, 0.151, 10.535], [0.758, 9.153, 15.702], [6.26, 2.271, 9.347], [4.578, 7.365, 8.33], [5.369, 8.294, 6.062], [9.338, 4.465, 5.583], [5.864, 7.245, 11.254], [8.583, 6.984, 5.672], [2.973, 9.179, 6.803], [0.337, 2.419, 10.363], [1.333, 9.26, 6.76], [5.412, 1.902, 7.977], [3.369, 1.604, 11.74], [9.041, 8.372, 6.328], [4.928, 7.452, 12.49], [1.845, 1.586, 6.659], [8.707, 9.01, 12.761], [5.596, 4.886, 7.703], [4.879, 2.103, 12.057], [6.332, 9.907, 9.611], [3.397, 1.702, 6.249], [0.847, 7.678, 15.025], [3.217, 5.222, 8.442], [0.969, 8.95, 8.317], [6.674, 5.241, 5.442], [6.407, 7.785, 24.132], [4.418, 1.112, 15.763], [10.363, 6.047, 24.505], [3.934, 9.578, 20.94], [7.606, 5.877, 18.126], [9.357, 4.336, 18.677], [2.305, 9.543, 24.552], [5.11, 9.534, 24.501], [2.624, 4.288, 22.728], [10.404, 4.298, 22.542], [7.034, 2.332, 14.797], [6.398, 2.318, 20.37], [2.306, 6.037, 24.546], [7.88, 0.788, 22.741], [6.406, 0.786, 24.128], [7.552, 9.539, 24.558], [10.37, 4.193, 20.38], [10.41, 0.79, 22.545], [4.002, 7.882, 18.808], [10.356, 2.55, 24.496], [2.63, 0.788, 22.737], [0.571, 8.739, 17.288], [5.16, 7.78, 22.543], [7.882, 7.793, 22.747], [2.596, 2.679, 19.188], [6.754, 7.164, 19.426], [1.642, 1.799, 17.686], [5.153, 4.284, 22.535], [2.3, 2.542, 24.547], [3.881, 2.563, 20.918], [7.852, 2.7, 18.892], [9.161, 9.514, 20.886], [5.849, 2.364, 16.308], [10.412, 7.804, 22.552], [8.718, 6.074, 16.302], [7.876, 4.294, 22.735], [3.744, 6.037, 23.018], [7.547, 2.539, 24.547], [8.994, 6.043, 23.031], [1.156, 4.291, 24.125], [3.035, 6.044, 19.109], [5.159, 0.781, 22.54], [6.296, 9.75, 19.853], [5.109, 6.03, 24.497], [5.324, 8.031, 20.363], [0.249, 4.315, 15.861], [10.196, 7.842, 20.25], [4.379, 6.196, 15.935], [5.105, 2.538, 24.494], [1.423, 7.215, 19.392], [3.767, 0.932, 18.908], [1.162, 7.793, 24.135], [1.156, 0.792, 24.13], [4.237, 6.015, 20.808], [3.745, 9.538, 23.024], [7.552, 6.036, 24.556], [8.99, 2.543, 23.022], [6.971, 4.575, 19.577], [10.362, 9.551, 24.516], [3.74, 2.538, 23.017], [2.132, 10.065, 15.836], [6.757, 9.94, 15.237], [1.595, 4.582, 19.352], [10.187, 0.772, 20.374], [6.032, 6.311, 16.951], [6.402, 4.287, 24.123], [5.121, 0.724, 20.391], [8.998, 9.543, 23.036], [2.63, 7.79, 22.74], [5.314, 4.089, 20.471], [9.13, 1.083, 18.725], [9.579, 6.031, 20.937], [7.719, 9.673, 17.838], [9.212, 7.307, 18.583], [1.099, 1.914, 15.535], [4.673, 9.931, 14.413], [2.414, 7.325, 13.113], [4.047, 7.983, 15.216], [2.781, 6.046, 17.105], [10.48, 3.992, 12.321], [0.999, 9.84, 19.86], [8.915, 1.766, 12.113], [5.713, 0.865, 12.689], [2.497, 9.616, 18.307], [10.125, 10.204, 15.228], [2.613, 2.954, 14.391], [9.582, 2.218, 14.771], [2.66, 9.832, 12.894], [0.952, 1.442, 12.744], [9.07, 2.628, 20.852], [6.592, 1.406, 17.889], [8.248, 0.465, 13.867], [0.317, 6.271, 16.959], [8.546, 4.17, 15.008]]}, "structure_after_r2SCAN": {"cell_angstrom": [10.5, 10.5, 30.0], "elements": "O Si O O O O O O Si Si O O O Si O O O Si O O Si O O O Si Si O Si Si Si Si O O O O O O Si Si O Si O Si O O O O O Si Si O O O Si O O O Si O O Si O Si O O Si Si O O O O O Hf O O O Hf O O O O O O O O O Hf O Hf O O O O O O O Hf O O O O O Hf O Hf O O O Hf O Hf Hf Hf O O O Hf O Hf Hf O O O Hf Hf O Hf O Hf O O Hf O O O Hf O Hf Hf Hf O Hf O O Sr O Th Th Sr O O O O O O Th O O O O O O O Th Th Th", "tags": "1100001100011111010100011011000110001000100101011100010010010101011010002121112222112222121221221112211112122222121211112112212221221111121221111111111111111111111111", "positions_angstrom": [[9.879, 6.616, 12.018], [0.755, 1.157, 9.495], [7.84, 9.416, 5.91], [8.157, 5.403, 7.699], [1.144, 0.239, 6.157], [3.814, 4.537, 5.897], [7.47, 7.155, 11.19], [6.892, 0.819, 9.906], [5.002, 1.686, 6.432], [2.759, 5.348, 6.86], [5.724, 2.92, 5.686], [7.145, 3.805, 17.007], [5.743, 8.807, 10.515], [2.117, 0.59, 11.971], [8.047, 4.864, 12.766], [4.594, 4.055, 15.573], [7.448, 3.324, 9.208], [9.282, 5.084, 11.787], [1.737, 1.59, 8.279], [3.846, 4.26, 18.719], [8.158, 5.497, 6.072], [0.932, 2.723, 5.959], [3.029, 6.828, 6.278], [9.168, 4.935, 10.14], [8.874, 7.877, 11.652], [9.995, 9.21, 8.962], [9.652, 8.561, 10.37], [10.281, 2.401, 11.883], [6.322, 9.556, 6.476], [4.019, 7.942, 6.894], [8.679, 4.283, 8.75], [5.337, 5.995, 10.236], [3.42, 5.523, 14.013], [1.177, 5.092, 6.759], [6.14, 9.698, 8.094], [0.122, 8.522, 5.914], [0.817, 2.452, 20.287], [4.744, 5.787, 8.756], [5.435, 4.437, 6.141], [9.903, 0.354, 9.012], [3.762, 3.952, 14.133], [5.652, 0.36, 5.816], [0.051, 3.935, 6.536], [4.764, 3.422, 12.971], [9.838, 3.474, 7.931], [5.305, 2.689, 10.55], [8.956, 8.503, 7.95], [1.561, 0.15, 10.493], [0.669, 9.175, 15.562], [6.26, 2.27, 9.352], [4.578, 7.365, 8.33], [5.369, 8.294, 6.062], [9.338, 4.465, 5.583], [5.841, 7.245, 11.246], [8.583, 6.984, 5.672], [2.973, 9.179, 6.803], [0.323, 2.443, 10.334], [1.333, 9.26, 6.76], [5.412, 1.902, 7.977], [3.313, 1.631, 11.709], [9.041, 8.372, 6.328], [4.928, 7.474, 12.493], [1.845, 1.586, 6.659], [8.592, 9.013, 12.707], [5.596, 4.886, 7.703], [4.83, 2.113, 12.022], [6.311, 9.904, 9.617], [3.397, 1.702, 6.249], [0.755, 7.707, 14.875], [3.217, 5.222, 8.442], [0.969, 8.95, 8.317], [6.674, 5.241, 5.442], [6.15, 7.91, 23.994], [4.208, 1.209, 15.629], [10.106, 6.171, 24.368], [3.686, 9.692, 20.78], [7.417, 5.982, 18.016], [9.106, 4.458, 18.568], [2.048, 9.668, 24.415], [4.853, 9.659, 24.364], [2.366, 4.412, 22.591], [10.147, 4.423, 22.404], [6.918, 2.34, 14.754], [6.16, 2.46, 20.326], [2.048, 6.162, 24.409], [7.622, 0.913, 22.604], [6.148, 0.91, 23.991], [7.294, 9.664, 24.421], [10.129, 4.318, 20.248], [10.153, 0.914, 22.408], [3.82, 7.966, 18.659], [10.098, 2.675, 24.358], [2.372, 0.912, 22.6], [0.447, 8.763, 17.138], [4.903, 7.904, 22.406], [7.625, 7.917, 22.61], [2.348, 2.781, 19.064], [6.548, 7.319, 19.264], [1.421, 1.825, 17.59], [4.896, 4.409, 22.398], [2.042, 2.666, 24.41], [3.619, 2.682, 20.786], [7.594, 2.803, 18.827], [8.903, 9.636, 20.754], [5.675, 2.393, 16.229], [10.155, 7.928, 22.415], [8.56, 6.091, 16.187], [7.619, 4.418, 22.598], [3.486, 6.161, 22.881], [7.289, 2.664, 24.41], [8.737, 6.167, 22.894], [0.899, 4.416, 23.988], [2.813, 6.149, 18.994], [4.902, 0.906, 22.403], [6.078, 9.856, 19.797], [4.851, 6.155, 24.36], [5.105, 8.14, 20.238], [0.09, 4.315, 15.803], [9.977, 7.974, 20.124], [4.206, 6.23, 15.844], [4.847, 2.662, 24.357], [1.234, 7.337, 19.324], [3.538, 1.044, 18.792], [0.904, 7.917, 23.998], [0.899, 0.916, 23.992], [4.007, 6.136, 20.685], [3.488, 9.663, 22.886], [7.294, 6.16, 24.419], [8.732, 2.668, 22.884], [6.699, 4.7, 19.438], [10.104, 9.675, 24.379], [3.483, 2.663, 22.88], [2.037, 10.096, 15.727], [6.619, 10.026, 15.23], [1.335, 4.698, 19.175], [9.945, 0.886, 20.241], [5.872, 6.37, 16.804], [6.144, 4.411, 23.986], [4.906, 0.853, 20.248], [8.741, 9.667, 22.898], [2.373, 7.915, 22.603], [5.058, 4.206, 20.346], [8.871, 1.192, 18.609], [9.337, 6.154, 20.802], [7.495, 9.716, 17.81], [9.032, 7.419, 18.444], [1.004, 1.952, 15.415], [4.538, 9.958, 14.375], [2.338, 7.353, 12.995], [3.89, 8.012, 15.139], [2.578, 6.128, 16.99], [10.407, 3.984, 12.3], [0.712, 9.935, 19.709], [8.839, 1.757, 12.004], [5.656, 0.866, 12.634], [2.298, 9.696, 18.228], [10.052, 10.229, 15.064], [2.463, 3.053, 14.227], [9.474, 2.219, 14.634], [2.602, 9.842, 12.834], [0.877, 1.43, 12.688], [8.822, 2.756, 20.718], [6.28, 1.482, 17.902], [8.141, 0.483, 13.814], [0.143, 6.3, 16.845], [8.4, 4.157, 14.943]]}, "run_times": ["melt and quench of 2 cells with the learned potential PET-MAD, 64 runs (166 atoms): 2,112 to 5,669 s each on 4 vCPUs (AMD EPYC, Intel Xeon).", "r²SCAN relaxation, 128 runs (166 atoms): 172 to 1,540 s each on 16 vCPUs (AMD EPYC, Intel Xeon).", "HSE06 single point, 4 runs (166 atoms): 456 to 964 s each on 16 vCPUs (AMD EPYC, Intel Xeon)."]}